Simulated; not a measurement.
{"formula": "ScZr2Cu", "space_group": "Immm", "property": "plasma frequency and Fermi velocity", "method": {"name": "r²SCAN", "program": "The DFT code and BoltzTraP2 26.3.1", "known_error": "In our tests on 28 metals, its plasma frequencies missed the measured ones by 13% in the median and were mostly too high, most of all in the magnets Fe and FeSn, at 1.7 and 2.6 times the measured."}, "notes": ["BoltzTraP2 interpolated the bands from 408 irreducible k-points. The sums over the Fermi surface are at 300 K, without spin–orbit coupling. The plasma frequency is Drude's, unscreened. All electrons are taken to have one mean free path λ, which isn't calculated. Correlations that make electrons heavier are left out."], "caution": "The crystal's structure or ground state is in some doubt; see the notes after the results.", "values": {"plasma_frequency_eV": 4.2, "rms_fermi_velocity_1e5_m_per_s": 3.94, "resistivity_times_mean_free_path_1e-16_ohm_m2": 11.5, "lowest_plasma_frequency_eV": 3.22, "highest_plasma_frequency_eV": 4.72, "resistivity_times_mean_free_path_along_best_axis_1e-16_ohm_m2": 9.65, "resistivity_times_mean_free_path_along_worst_axis_1e-16_ohm_m2": 18.3}, "structure": {"cell": {"a": 3.285, "b": 4.797, "c": 10.413}, "sites": [["Sc", "2a", 0, 0, 0], ["Zr", "4j", 0.5, 0, 0.2877], ["Cu", "2c", 0.5, 0.5, 0]], "relaxed_in": "r²SCAN", "starting_structure": "a calculated one from the Alexandria database"}, "ground_state": {"method": "r²SCAN", "program": "dft", "energy_above_hull_meV_per_atom": 85, "magnetic_order": "none"}, "notes_on_the_results": {"notes": ["The plasma frequency is 4.72 eV along a, 4.51 along b and 3.22 along c, with a root mean square of 4.20. On their own k-mesh, these sums have 0.89 states per eV and atom at the Fermi level.", "The resistivity times λ is 9.65 × 10⁻¹⁶ Ω m² along a, 9.70 along b and 18.3 along c, with a harmonic mean of 11.5.", "The remaining notes are on the crystal's structure and ground state.", "Another structure of this formula, one from Alexandria in space group I4/mmm, lies 35 meV per atom below the crystal."]}, "run_times": {"this_property": ["r²SCAN single point with band energies, 3 runs (4 atoms, 540 k-points): from 13 s (bands at 159 k-points) to 24 s (bands at 320 k-points) on 4 vCPUs (Intel Xeon), summing to 53 s.", "BoltzTraP2, band interpolation and Boltzmann transport, 2 runs (4 atoms, 5 bands): 4 s (159 irreducible k-points) and 5 s (408 irreducible k-points) on 4 vCPUs (AMD EPYC).", "Together these used 4.1 vCPU-minutes."]}}